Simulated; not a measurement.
{"formula": "Li5AlO4", "space_group": "Pbca", "property": "point defect", "of": {"defect": "Ho on Li's site", "site": ["Li", "8c", 0.1669, 0.6196, 0.6058]}, "method": {"name": "r²SCAN supercell at one k-point, searched from several starting structures in PBEsol, relaxed in VASP, given its energies by single points in our DFT code, corrected for its size, and set against HSE06's band edges, with the 4f electrons of Ho held in the core, as many as Ho³⁺ has", "program": "VASP 6.6.1 for the supercells' structures, with our DFT code for their energies, our DFT code for the band edges and the permittivity, and pydefect 0.10.1 for the correction", "known_error": "This sort of defect wasn't checked systematically, but donors' levels deeper than 0.1 eV were 0.4 eV from measured ones on average, and anion vacancies' 0.6 eV; any level at which the 4f shell of Ho gains or loses an electron is missing, and so is any charge that needs one; formation energies were 0.5 eV off for Schottky and Frenkel pairs, nearly all in halides, and a like calculation of neutral oxygen vacancies was 0.8 eV off. All those tests but the oxygen vacancies' had VASP's energies for the supercells, and not our DFT code's. The cells weren't relaxed again in our DFT code, which would usually change the energies only slightly. A capture's relaxation and emission peak are more sensitive to that."}, "notes": ["The remaining notes are on the crystal's structure and ground state.", "The gap in r²SCAN is typically 20 to 30% too narrow, by our tests."], "caution": "Some of these results are doubtful; see the notes after them.", "structure": {"cell": {"a": 8.909, "b": 9.066, "c": 9.032}, "sites": [["Li", "8c", 0.0992, 0.1445, 0.1269], ["Li", "8c", 0.1026, 0.6589, 0.8816], ["Li", "8c", 0.1315, 0.621, 0.1466], ["Li", "8c", 0.1384, 0.1018, 0.3856], ["Li", "8c", 0.1669, 0.6196, 0.6058], ["Al", "8c", 0.1162, 0.123, 0.8559], ["O", "8c", 0.0005, 0.2425, 0.9632], ["O", "8c", 0.0061, 0.5104, 0.7474], ["O", "8c", 0.2321, 0.243, 0.7519], ["O", "8c", 0.2387, 0.038, 0.9855]], "relaxed_in": "r²SCAN", "starting_structure": "a calculated one from the Materials Project"}, "values": {"host_band_gap_eV": 6.63, "stable_charges": [2, 1, 0], "further_charges_may_be_stable": true, "transition_levels": [{"charges": "+2/+1", "above_valence_band_eV": 5.03, "below_conduction_band_eV": 1.6}, {"charges": "+1/0", "above_valence_band_eV": 5.74, "below_conduction_band_eV": 0.88}], "formation_energy_with_fermi_level_at_valence_band_top_eV": {"+2": -6.1, "+1": -1.07, "0": 4.67}, "formation_energy_with_fermi_level_in_mid_gap_eV": 0.53, "growth_for_these_energies": {"favours_the_defect": "most", "chemical_potentials_from_elements_at_0_K_eV": {"Ho": -1.27, "Li": -0.16}, "in_equilibrium_with": ["solid LiAlO₂ from the Materials Project", "solid Li₃Al₂ from the Materials Project", "solid LiHoO₂ (structure by analogy)"]}, "unpaired_electrons_outside_4f_shells": {"+2": 0, "+1": 1, "0": 0}, "capture_of_a_carrier": {"charge_before": 1, "captures": "hole", "zero_phonon_line_eV": 5.03, "relaxation_energy_eV": 1.66, "mean_phonon_energy_meV": 68, "huang_rhys_factor": null, "classical_barrier_to_nonradiative_capture_eV": null, "emission_peak_if_radiative_eV": 3.37, "emission_width_at_300_K_eV": 0.85}}, "ground_state": {"method": "r²SCAN", "program": "our DFT code", "energy_above_hull_meV_per_atom": 0, "magnetic_order": "none"}, "notes_on_the_results": {"notes": ["Charges from +2 to 0 were calculated, in a supercell of 80 atoms whose images lie 8.9 Å apart. There, at one mean-value k-point, away from Γ, VASP relaxed 13 defect structures with PBEsol, and then, with r²SCAN, the best at each charge that the defect held. A relaxation stops, often at its first step in the second functional, once it is predicted to gain under 4 meV more in the first or 8 meV in the second, and that gain is counted. One that runs out of steps may have up to 50 meV left. The size correction (after Kumagai and Oba) uses a static permittivity of 6.5 to 7.0 by axis. Of three sites it is on the one that is lowest at a charge of +2, by 0.46 and 0.60 eV in PBEsol. Its other charges were started only there, and on another site its levels may differ. Of the five sites that Li has, only three were calculated.", "Aligned by the mean electrostatic potential, HSE06's valence-band top lies 0.83 eV below r²SCAN's, and its conduction-band bottom 0.18 eV above r²SCAN's, whose gap is 5.62 eV with the supercell's settings. Unless it is said below, a deep level stays put while those edges move, so its depth changes by that edge's shift.", "The formation energies and levels are from single points in our DFT code with r²SCAN, at the same k-point, on the structures that VASP relaxed: the perfect cell's and the defect's at charges of +2, +1 and 0. The elements' energies are our DFT code's too, as the chemical potentials are. The structures, the spins, the orbitals that decide which states count and the relaxation that follows a capture are VASP's. So are r²SCAN's own gap and band edges above, and the energy by which the perfect crystal traps a carrier, which therefore compares only roughly with the energies here. Our DFT code holds the 4f electrons of Ho in the core too, with an f projector that was set by agreement with VASP.", "At a charge of +2, it has 4 O at 2.11 to 2.46 Å and 1 Li at 2.49 Å, where Li had 4 O at 1.91 to 2.16 Å and 1 Li at 2.64 Å, and lies 0.6 Å off the site. At a charge of +1, with one unpaired electron and 55% of the atoms' spin on one Ho, it has 4 O at 2.11 to 2.50 Å and 1 Li at 2.56 Å, where Li had 4 O at 1.91 to 2.16 Å and 1 Li at 2.64 Å, and lies 0.5 Å off the site. At a charge of 0, it has 4 O at 2.13 to 2.53 Å and 1 Li at 2.59 Å, where Li had 4 O at 1.91 to 2.16 Å and 1 Li at 2.64 Å, and lies 0.5 Å off the site.", "At a charge of +1 the defect can capture a hole from the valence-band top, which frees 5.03 eV. The atoms then move, by 2.8 amu^½ Å in mass-weighted distance, and give 1.66 eV to phonons, so the emission peaks at 3.37 eV. Of that relaxation, 0.55 eV is the correction for the cell's size, mostly for the ions' polarisation beyond it. The motion and its forces are only those within the cell. By the forces that set off that motion, the phonons' mean energy is 68 meV. That makes the band 0.79 eV wide at half its height in the cold, and 0.85 eV at 300 K. The classical barrier to capture and the Huang–Rhys factor are too sensitive to the small forces that were left on the initial structure to be given. Any error in HSE06's gap passes into these energies. Stiff modes rule the phonons' mean energy, so a Huang–Rhys factor made from it would be a lower bound. This isn't the light of a transition within Ho's own d or f shells, which wasn't calculated. The hole is taken from its band's edge, though by this method it first traps itself in this crystal, by 0.85 eV, which would lower the zero-phonon line by as much. In our tests in GaN, this method's emission peaks were 0.15 to 0.9 eV too low.", "The 4f electrons of Ho are held in the core, so any band edge, level or trapping that they would bring is left out. No run was made at a negative charge, since the search stops where PBEsol shows no level of the defect's own for more electrons, so such a state isn't ruled out.", "O₂ is taken as no richer than at 1000 K and 1 bar, and all else is at 0 K. With the Fermi level less than 3.05 eV above the valence-band top its energy is below zero, so it would form until it had pushed the Fermi level back.", "Only the nearest neighbours are listed, so longer bonds may be left out. HSE06 often makes so wide a gap too narrow, by a few tenths of an eV or, in the widest, by over 2 eV, so levels may lie further from one edge or both than is given, and one just inside the true gap may be missed. The edges' error also passes into the formation energies of charged states, and of those with a shallow or localised carrier."]}, "run_times": {"this_property": ["Our DFT code, r²SCAN single point (80 atoms, 3×3×3 k-mesh): 9 s on 16 vCPUs (AMD EPYC).", "Our DFT code, HSE06 single point (80 atoms, 8 k-points): 1.8 min on 32 vCPUs (AMD EPYC).", "Our DFT code, r²SCAN single point with band energies (80 atoms, 36 k-points, bands at 4 k-points): 13 s on 16 vCPUs (AMD EPYC).", "Our DFT code, r²SCAN DFPT Γ-point phonons, permittivity and Born charges with their ground state (80 atoms, 3×3×3 k-mesh, further k-points of its own for the field's response): 3.8 min on 16 vCPUs (AMD EPYC).", "pydefect, finite-size charge corrections, 12 runs: 2 to 3 s each on 4 vCPUs (Intel Xeon), summing to 25 s.", "Our DFT code, r²SCAN single point, 3 runs (80 atoms, 1 k-point): from 20 s (charged cell) to 46 s on 16 vCPUs (Intel Xeon), summing to 87 s.", "Our DFT code, r²SCAN single point (80 atoms, 1 k-point): 9 s on 4 vCPUs (Intel Xeon).", "Its runs, timed or not, include those on the perfect crystal, and any on an element, but not those behind its hull of competing phases."]}}